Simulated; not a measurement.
{"formula": "Ba4N2ClF", "space_group": "R-3m", "property": "refractive index and optical absorption", "method": {"name": "r²SCAN+rVV10 by independent particles, moved to HSE06's gap, without excitons, local fields, phonons or spin–orbit coupling", "program": "dft", "known_error": "In our tests on 54 crystals with direct gaps over 1.2 eV, it missed the refractive index measured below the gap by 3% on average, while Abbe numbers were about a quarter too high, and absorption near the edge was often only half the measured."}, "notes": ["The onsets share the error of HSE06's gap. In our tests on 150 semiconductors to which it gave 1 to 4 eV, HSE06 missed the measured gap by 0.3 eV on average, and was up to about 1 eV too narrow in ionic ones.", "Coordinates of k are in the reciprocal axes of the conventional cell.", "The remaining notes are on the crystal's structure and ground state.", "The gap in r²SCAN+rVV10 is typically 20 to 30% too narrow, by our tests."], "caution": "Some of these results are doubtful; see the notes after them.", "values": {"refractive_index_at_long_wavelengths": 2.18, "electronic_permittivity": 4.77, "refractive_index_at_589_nm": 2.4, "refractive_index_at_589_nm_by_polarisation": {"across c": 2.42, "along c": 2.38}, "birefringence_at_long_wavelengths": 0.005, "birefringence_at_589_nm": 0.034, "abbe_number": null, "onset_of_direct_absorption_at_1_per_μm_eV": 2.14, "onset_above_band_gap_eV": 0.27, "onset_of_direct_absorption_at_10_per_μm_eV": 3.05, "direct_absorption_at_589_nm_per_μm": 0.64, "efficiency_of_an_ideal_solar_cell_0.5_μm_thick_by_direct_absorption_percent": 18.8}, "structure": {"cell": {"a": 4.025, "c": 42.43}, "sites": [["Ba", "6c", 0, 0, 0.1253], ["Ba", "6c", 0, 0, 0.3886], ["N", "6c", 0, 0, 0.2431], ["Cl", "3a", 0, 0, 0], ["F", "3b", 0, 0, 0.5]], "relaxed_in": "r²SCAN+rVV10", "starting_structure": "a calculated one, made by putting other elements into a structure from the Materials Project or the Crystallography Open Database and relaxing it with the learned potential PET-OMat"}, "ground_state": {"method": "r²SCAN+rVV10", "program": "dft", "energy_above_hull_meV_per_atom": 2, "magnetic_order": "none"}, "notes_on_the_results": {"notes": ["Every transition is moved up by 0.74 eV, which makes the least direct gap 1.87 eV, as in HSE06. That is also its band gap.", "The transition across r²SCAN+rVV10's least direct gap, at the zone-boundary point k = (0, 0.5, 1), is weak: its Kane energy 2|p|²/m is 0.03 eV, as a mean over polarisations (0.03 across c and 0.05 along c). No transition at that point up to 3.0 eV higher has a mean Kane energy of 1 eV.", "The polarisations' onsets lie close together: their spread, from where one reaches 1 per μm to where all do, is 0.01 eV.", "Up to 9 eV, the mean ε₂, smoothed by 0.1 eV, has peaks of 2.8 at 3.7 eV, 4.7 at 4.9 eV, 4.1 at 6.3 eV and 4.7 at 7.7 eV.", "Light of 589 nm lies above the direct gap, so the index there is the real part of a complex one, which we haven't tested and which can change fast with the wavelength. The mean index rises by 0.1275 from 656 to 486 nm, for an Abbe number of 11.0, which doesn't count, since the crystal absorbs at or near those wavelengths.", "Sunlight (AM1.5G) offers 17.6 mA/cm² above the band gap of 1.87 eV, of which a film 500 nm thick on a mirror, with no reflection at its front, absorbs 13.0. With only the radiative loss of a perfect absorber with that gap, a film's efficiency would be 18.8%."]}, "run_times": {"this_property": ["HSE06 single point with band energies (8 atoms, 100 k-points, bands at 1 k-point): 14 s on 16 vCPUs (AMD EPYC).", "r²SCAN+rVV10 single point with independent-particle optics (8 atoms, 100 k-points, 89 bands, k·p interpolation between the k-points): 34 s on 4 vCPUs (AMD EPYC).", "r²SCAN+rVV10 single point with independent-particle optics (8 atoms, 100 k-points, 1 k-point for the optics, 33 empty bands): 24 s on 4 vCPUs (AMD EPYC).", "Together these used 7.6 vCPU-minutes."]}}